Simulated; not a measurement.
{"material": "Pm-3m Ti₃InN(100) on Pm-3m TiTc(100)", "family": "joints between two conductors", "design": {"substrate": "TiTc", "film": "Ti3InN", "fit": 1}, "method": "One abrupt interface between two stoichiometric slabs in vacuum, at 0 K, with the film strained to the substrate. Indices are on the axes of each space group's standard setting. Each crystal was relaxed beforehand in r²SCAN+rVV10 in VASP. The learned potential PET-MAD ranked its faces and endings, and with D3 chose the arrangement, and but for magnetic metals and some other magnets set the film's thinning and inner displacements and each slab's far face, which DFT holds as they are. r²SCAN+rVV10 in our DFT code (PAW, 480 eV, dipole correction) relaxed up to 6 Å on each side of the interface, and the same atoms of each slab alone, for up to three pairs of endings. The values are those of the pair with the highest work of separation less the cost of its two cuts, which is the potential's less what the bare slabs gain in DFT.", "check_against_measurements": {"summary": "The works were compared with published values for 30 pairs. The 6 pairs of solid elements, whose values rest on estimated surface energies, were 0.27 J/m² off (root mean square), but the 24 of a metal on a carbide, nitride or boride, mostly measured as liquid drops and then raised by 28% (the median by which the solid metals' calculated surface energies exceed their liquids' measured surface tensions), were 1.3 J/m² too high on average, and their differences hardly beat predicting none (1.15 against 1.26 J/m²). The work functions of 41 faces, nearly all of elements, were 0.31 eV off, and 0.11 eV too low on average. Works between other compounds, and the distance, are unchecked. About a fifth of the library was added after this comparison: most of its magnets, ordered alloys and semimetals, every crystal of over 24 atoms, and those with Pr, Nd or a noble gas.", "properties": {"work of separation": {"bar": "missed, with an error in a change of 1.18 J/m², against a bar of 0.45 and 1.44 for predicting no change", "least_change_taken_as_resolved": "1.45 J/m²"}, "contact potential": {"bar": "missed, with an error in a change of 0.41 eV, against a bar of 0.30 and 0.82 for predicting no change", "least_change_taken_as_resolved": "0.45 eV"}}}, "warnings": ["Nothing tests how far the two crystals would react in time, or whether this interface could be grown. Other faces, endings or oxygen contents can give very different values."], "substrate": {"formula": "TiTc", "space_group": "Pm-3m", "lattice_lengths_A": [3.088, 3.088, 3.088], "face": "(100)", "cells_in_the_ending": 1, "outer_planes_before_relaxing": "Tc, Ti at 1.5 Å", "on_the_relaxed_bare_face": "each element's outermost atom lies at a depth of 0.0 Å for Tc and 1.5 Å for Ti", "bare_work_function_eV": 4.19}, "film": {"formula": "Ti3InN", "space_group": "Pm-3m", "lattice_lengths_A": [4.179, 4.179, 4.179], "face": "(100)", "cells_in_the_ending": 1, "outer_planes_before_relaxing": "Ti₂N, TiIn at 2.1 Å", "on_the_relaxed_bare_face": "each element's outermost atom lies at a depth of 0.0 Å for N, 0.3 Å for Ti and 2.1 Å for In", "note": "The lattice lengths are the unstrained crystal's, and the bare levels the strained film's.", "bare_work_function_eV": 3.82}, "fit": "1 cell of Ti₃InN(100) on 2 of TiTc(100), with [001] along [011], in 19.1 Å² and 31 atoms; the film is strained by +4.5% and +4.5% in the plane and −4.0% along its normal", "values": {"work_of_separation_J_per_m2": 6.38, "shortest_distance_across_A": 2.01, "contact_potential_eV": -0.37}, "standard_errors": {}, "definitions": {"work_of_separation_J_per_m2": "The energy to part the interface into two relaxed slabs, with the film still strained.", "shortest_distance_across_A": "The shortest distance between an atom of the substrate and one of the film.", "contact_potential_eV": "The film's work function less the substrate's, on the bare faces that join."}, "search": ["the learned potential PET-MAD, with D3's dispersion, relaxed 32 placings of 4 pairs of endings, and has a work of separation of 7.29 J/m² for this one", "TiTc ends, before relaxing and in one cell of its face, in Tc, Ti at 1.5 Å", "Ti₃InN ends, before relaxing and in one cell of its face, in Ti₂N, TiIn at 2.1 Å"], "other_endings": [], "bonding": "shortest distance across 2.01 Å (N–Tc, the film's atom first); contacts within 1.17 times their covalent radii and 0.7 Å of both atoms' shortest: N–Tc 5.2 per nm² at 2.01 Å, Ti–Tc 21.0 per nm² at 2.64 Å, Ti–Ti 10.5 per nm² at 3.13 Å", "structure": {"cell_A": [[3.088, 3.088, 0.0], [-3.088, 3.088, 0.0], [0.0, 0.0, 35.84]], "symbols": "Ti Tc Ti Tc Ti Tc Ti Tc Ti Tc Ti Tc Ti Tc Ti Tc Ti In Ti Ti N Ti In Ti Ti N Ti In Ti Ti N", "substrate_atoms": 16, "positions_from_the_learned_potential_A": [[-3.08, 3.09, 6.73], [-1.54, 4.63, 8.01], [-3.08, 3.09, 9.65], [-1.54, 4.63, 11.14], [-3.09, 3.09, 12.69], [-1.54, 4.63, 14.23], [-3.08, 3.09, 15.76], [-1.54, 4.63, 17.24], [0.01, 3.09, 6.73], [-1.54, 1.54, 8.01], [0.0, 3.09, 9.65], [-1.54, 1.54, 11.14], [0.0, 3.09, 12.69], [-1.54, 1.54, 14.24], [0.0, 3.09, 15.76], [-1.54, 1.54, 17.4], [-1.54, 4.62, 29.05], [1.55, 4.62, 29.11], [0.01, 3.08, 27.12], [0.0, 6.16, 27.12], [-1.54, 4.61, 27.13], [-1.54, 4.62, 25.13], [1.55, 4.62, 25.13], [0.01, 3.08, 23.12], [0.01, 6.17, 23.12], [-1.54, 4.62, 23.16], [-1.54, 4.63, 21.17], [-1.54, 1.54, 21.09], [0.01, 3.08, 18.89], [-3.08, 3.09, 18.89], [-1.53, 4.63, 19.27]], "relaxed_positions_A": [[-3.08, 3.09, 6.73], [-1.54, 4.63, 8.01], [-3.08, 3.09, 9.65], [-1.54, 4.63, 11.14], [-3.08, 3.09, 12.72], [-1.54, 4.63, 14.25], [-3.08, 3.09, 15.81], [-1.54, 4.63, 17.29], [0.01, 3.09, 6.73], [-1.54, 1.54, 8.01], [0.0, 3.09, 9.65], [-1.54, 1.54, 11.14], [0.0, 3.09, 12.72], [-1.54, 1.54, 14.28], [0.01, 3.09, 15.81], [-1.54, 1.54, 17.45], [-1.54, 4.63, 29.12], [1.55, 4.63, 29.18], [0.01, 3.09, 27.18], [-0.0, 6.17, 27.18], [-1.54, 4.62, 27.2], [-1.54, 4.63, 25.2], [1.55, 4.63, 25.19], [0.01, 3.08, 23.16], [0.01, 6.17, 23.16], [-1.54, 4.63, 23.22], [-1.54, 4.63, 21.21], [-1.54, 1.54, 21.1], [0.01, 3.09, 18.93], [-3.08, 3.09, 18.93], [-1.54, 4.63, 19.3]], "largest_force_eV_per_A": 0.014}, "run_times": ["structure search with the learned potential PET-MAD and D3 (31 atoms): 108 s on 16 vCPUs (AMD EPYC).", "r²SCAN+rVV10 relaxation of a slab in our DFT code, 3 runs (15 to 31 atoms): 49 to 81 s each on 16 vCPUs (Intel Xeon).", "r²SCAN+rVV10 single point of a slab in our DFT code, 3 runs (15 to 31 atoms): 26 to 66 s each on 16 vCPUs (Intel Xeon)."]}